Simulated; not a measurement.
{"formula": "BaNbO2N", "space_group": "P4mm", "property": "Seebeck coefficient against doping and temperature", "of": {"carriers": "holes"}, "method": {"name": "Boltzmann equation at a constant relaxation time, on r²SCAN's bands with spin–orbit coupling", "program": "The DFT code and BoltzTraP2 26.3.1", "known_error": "In our only tests with gaps over 1 eV in r²SCAN, on three oxides and TiCoSb, whose gaps reach 2.2 eV, it fell short of all 14 measured coefficients, typically by a third."}, "notes": ["BoltzTraP2 interpolated the bands from 479 k-points that symmetry leaves distinct, and misses further points near the edges by about 1 meV.", "Each mass is that of one parabolic band with as many holes and the same conductivity or Seebeck coefficient.", "The values without an axis are for grains of all orientations side by side.", "While one sign of carrier conducts, the coefficient depends on how the relaxation time changes with energy, and not on its length. The second set of values has scattering in proportion to the density of states, which in doped crystals missed measurements by more, nearly always falling short, and sometimes had the wrong sign.", "Doping only moves the Fermi level in the static crystal's bands, which is crude at 10²¹ per cm³. Phonon drag and polarons are left out, and whether the crystal can be so doped or so heated isn't calculated.", "The remaining notes are on the crystal's structure and ground state.", "The gap in r²SCAN is typically 20 to 30% too narrow, by our tests."], "caution": "Some of these results are doubtful; see the notes after them.", "values": {"net_doping_per_cm3": [1e+18, 1e+19, 1e+20, 1e+21], "seebeck_coefficient_microvolt_per_K": {"300 K": [720, 522, 326, 152], "600 K": [812, 613, 416, 223], "900 K": [853, 655, 457, 260]}, "seebeck_coefficient_with_scattering_by_density_of_states_microvolt_per_K": {"300 K": [644, 446, 251, 91], "600 K": [758, 560, 363, 182], "900 K": [820, 623, 426, 236]}, "seebeck_coefficient_by_axis_microvolt_per_K": {"a": {"300 K": [785, 587, 390, 203], "600 K": [865, 667, 469, 271], "900 K": [898, 700, 502, 303]}, "c": {"300 K": [711, 513, 318, 143], "600 K": [800, 601, 404, 211], "900 K": [840, 641, 443, 247]}}, "conductivity_over_relaxation_time_1e18_per_ohm_m_s": {"300 K": [0.035, 0.35, 3.4, 30], "600 K": [0.027, 0.27, 2.7, 25], "900 K": [0.023, 0.23, 2.3, 22]}, "conductivity_over_relaxation_time_by_axis_1e18_per_ohm_m_s": {"a": {"300 K": [0.0058, 0.058, 0.59, 6.7], "600 K": [0.0072, 0.072, 0.73, 7.5], "900 K": [0.0078, 0.078, 0.78, 8.0]}, "c": {"300 K": [0.093, 0.92, 9.1, 77], "600 K": [0.066, 0.66, 6.5, 60], "900 K": [0.053, 0.53, 5.3, 50]}}, "fermi_level_below_the_valence_band_top_eV": {"300 K": [-0.15, -0.09, -0.03, 0.04], "600 K": [-0.37, -0.25, -0.13, 0.0], "900 K": [-0.6, -0.42, -0.24, -0.06]}, "conductivity_mass_in_electron_masses": {"300 K": [0.81, 0.81, 0.83, 0.94], "600 K": [1.1, 1.1, 1.1, 1.1], "900 K": [1.2, 1.2, 1.2, 1.3]}, "seebeck_mass_in_electron_masses": {"300 K": [5.8, 5.8, 5.8, 6.2], "600 K": [5.9, 5.9, 5.9, 5.9], "900 K": [5.4, 5.4, 5.4, 5.3]}, "highest_power_factor_over_relaxation_time_1e10_W_per_m_K2_s": {"300 K": 69, "600 K": 120, "900 K": 150}, "doping_at_that_power_factor_per_cm3": {"300 K": 1e+21, "600 K": 1e+21, "900 K": 1e+21}, "seebeck_coefficient_at_that_power_factor_microvolt_per_K": {"300 K": 152, "600 K": 223, "900 K": 260}, "gap_of_these_bands_eV": 1.81}, "structure": {"cell": {"a": 4.051, "c": 4.468}, "sites": [["Ba", "1a", 0, 0, 0], ["Nb", "1b", 0.5, 0.5, 0.4876], ["O", "2c", 0.5, 0, 0.5597], ["N", "1b", 0.5, 0.5, 0.0855]], "relaxed_in": "r²SCAN", "starting_structure": "a calculated one from the Open Quantum Materials Database"}, "ground_state": {"method": "r²SCAN", "program": "dft", "energy_above_hull_meV_per_atom": 25, "magnetic_order": "none"}, "notes_on_the_results": {"notes": ["The bands have a gap of 1.81 eV, against a gap of 1.83 eV without spin–orbit coupling.", "Within 0.3 eV of their top, the valence bands have maxima at a point near k = (0.39, 0.24, 0) (one valley, in one spin–orbit branch), at M (one valley, in one spin–orbit branch, 0.02 eV lower), at a point near k = (0.37, 0.24, 0) (one valley, in one spin–orbit branch, 0.03 eV lower), at M (one valley, 0.06 eV lower) and further off at other points. Here k is in the reciprocal axes of the conventional cell. Valleys with a barrier of under 15 meV between them count as one. Where the coupling parts the spins, a valley that is named for a point may lie beside it.", "The highest power factor is sought among the dopings of 10¹⁷ to 10²¹ per cm³ that give the coefficient the carriers' own sign, and leave the Fermi level within 0.5 eV of the gap. At 300, 600 and 900 K it is still rising at one of those limits.", "The remaining notes are on the crystal's structure and ground state.", "The crystal lies 25 meV per atom above another structure of this formula, one from our own calculations in space group Pmc2_1."]}, "run_times": {"this_property": ["r²SCAN+SOC single point with band energies (5 atoms, 128 k-points, bands at 60 k-points): 21 s on 4 vCPUs (Intel Xeon).", "r²SCAN+SOC single point with band energies, 2 runs (5 atoms, 128 k-points): 8 s (bands at 245 k-points) and 24 s (bands at 214 k-points) on 16 vCPUs.", "BoltzTraP2, band interpolation and Boltzmann transport (5 atoms, 10 bands, 479 irreducible k-points): 12 s on 4 vCPUs (AMD EPYC).", "BoltzTraP2, band interpolation and search for valleys (5 atoms, 10 bands, 479 irreducible k-points): 7 s on 4 vCPUs (AMD EPYC).", "Together these used 11 vCPU-minutes."]}}